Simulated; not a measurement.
{"formula": "SrAu6Ga", "space_group": "R-3m", "property": "orbital make-up of the electronic states", "method": {"name": "r²SCAN, with Löwdin's projections of the states", "program": "our DFT code", "known_error": "In our tests on 61 crystals, our DFT code and VASP agreed within 0.05 eV on a centre and 1 point on a share nine times in ten, but another choice of orbitals often changes a share by 10 to 60% of itself, and typically moves a centre by 0.1 eV, or by 0.3 for an early metal's d and 0.7 for a metal's p."}, "notes": ["Our DFT code projects the states on free atoms' orbitals, made orthogonal by Löwdin's method, and our own script averages over energy, so counts and shares are approximate.", "A shell's centre is the mean energy of the middle 80% of its filled states, over all its element's atoms, and its marks are the means around their 10% and 90% points. Its count includes its share of the bonds, so a formally empty shell has one too.", "Energies are from the Fermi level, and states are counted down to −12 eV, or −17 for Ga 4s and Ga 4p. A shell may have gaps between its marks, so its centre is a mean and needn't be a level. Weight in a distant band can pull a mark far out, and the centre too.", "Densities of states are of both spins, and are converged to about 5%, except beside narrow peaks and in dips. Those at the Fermi level are averaged over about 0.1 eV, so beside a steep edge they take in its tail.", "The empty d shell of Sr is projected on for the shares, and not for the counts.", "The d shell of Sr is wide enough to take in part of the neighbours' states, so its weight at the Fermi level can be too high.", "These states are calculated without spin–orbit coupling, which would split Au 5d."], "caution": "Some of these results are doubtful; see the notes after them.", "values": {"filled_shells": {"Au 5d": {"electrons_per_atom": 9.7, "centre_eV": -4.37, "lower_mark_eV": -5.9, "upper_mark_eV": -2.7}, "Ga 4s": {"electrons_per_atom": 1.4, "centre_eV": -7.02, "lower_mark_eV": -9.1, "upper_mark_eV": -1.7}, "Ga 4p": {"electrons_per_atom": 2.5, "centre_eV": -3.86, "lower_mark_eV": -6.8, "upper_mark_eV": -0.7}}, "states_at_the_fermi_level_per_eV_per_atom": 0.21, "mean_states_per_eV_per_atom_in_ranges_from_the_fermi_level": {"−1.5 to 0 eV": 0.28, "−0.3 to 0 eV": 0.17, "0 to 0.3 eV": 0.32, "0 to 1.5 eV": 0.31}, "shares_at_the_fermi_level_percent": {"Ga 4p": 18, "Au 5d": 17, "Sr 4d": 11, "Ga 4s": 4, "the rest": 49}, "states_at_the_fermi_level_per_eV_per_atom_of_its_element": {"Sr 4d": 0.18, "Au 5d": 0.049, "Ga 4s": 0.07, "Ga 4p": 0.3}}, "structure": {"cell": {"a": 6.944, "c": 12.611}, "sites": [["Sr", "3a", 0, 0, 0], ["Au", "18h", 0.1313, 0.8687, 0.2275], ["Ga", "3b", 0, 0, 0.5]], "relaxed_in": "r²SCAN", "starting_structure": "a calculated one from the Alexandria database"}, "ground_state": {"method": "r²SCAN", "program": "our DFT code", "energy_above_hull_meV_per_atom": 60, "magnetic_order": "none"}, "notes_on_the_results": {"notes": ["Within 1.5 eV of the Fermi level the density of states, per eV and atom and averaged over about 0.1 eV, is highest (0.46) at the upper end of that range. Within 1.5 eV of the Fermi level it is lowest (0.16) at −0.20 eV.", "The rest of the states lies in shells that aren't named, such as most elements' outer s, or in no orbital, as between the atoms. At the Fermi level it is so large that the named shells are a poor description. Most metals' empty p shells aren't projected on, so their neighbours' counts and shares take in part of that weight."]}, "run_times": {"this_property": ["Our DFT code, r²SCAN single point with density of states, 2 runs (8 atoms, 7×7×7 k-mesh, 12×12×12 k-mesh for the density of states): 16 to 19 s each on 16 vCPUs (AMD EPYC).", "Of these, the runs added for the analysis of the shells (methods run: r²SCAN) used 4.3 vCPU-minutes.", "Of these, the runs added for the analysis of the Fermi level (methods run: r²SCAN) used 5.1 vCPU-minutes.", "A calculation may also rest on runs that weren't added for it."]}}